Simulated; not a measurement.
{"step": "Ir(C2H4)2(acac)* → Ir(C2H4)(acac)* + C2H4*", "covered_by": "CH3*, 12 in the cell, or 6.6 a nm²", "abbreviations": {"acac": "acetylacetonate, C5H7O2"}, "face": "Ir(211)", "about": "Part of a network of reactions for the thermal atomic layer deposition of Ir on itself. The slab was cut from the crystal at rev-vdW-DF2's lattice (a = 3.859 Å), and is 8.5 Å thick, with its lowest 50% of atoms held. It has (111) terraces three atoms wide, between (100) steps. In rev-vdW-DF2's tests of this slab with Cl, CO and an adatom, a finer k-mesh than the energies' moved an energy of adsorption by up to 0.008 eV (0.4%), a wider cell (where the site was the same) by 0.009 eV (0.5%), and more held layers by 0.02 eV (1.2%), where the percentages are of those energies' mean size.", "method": "Plane-wave PAW DFT in our DFT code. rev-vdW-DF2 made the structures and vibrations, from starts that learned potentials proposed, and r²SCAN+rVV10, optB88-vdW and RPBE are single points on those structures. optB88-vdW is close kin to rev-vdW-DF2, so their agreement shows little. RPBE has no dispersion, so it binds large fragments too weakly, to the slab and to each other. A star marks what is adsorbed. Energies are electronic, with no zero-point energy unless they say so. PET-MAD ran with D3 dispersion. The slab is Ir120, with its lowest 60 atoms held, in a cell of 1.82 nm² by 27.5 Å, with a dipole correction. Its k-mesh is 2×2 shifted for structures and 2×2 shifted for energies, which are extrapolated from a Gaussian smearing of 0.2 eV. Each energy had a search for lower electronic states. rev-vdW-DF2's also tested for a magnet, and the other methods have spin only where it found one. In a bond or a structure the slab's atoms are marked (s) and the layer's (l), and z is from the slab's highest atom under the layer alone. Atoms count as bonded within 1.22 times the sum of their covalent radii plus 0.1 Å, and hollows of different stacking aren't told apart. Wavenumbers are with the slab held still, so by the reduced mass the stretch of a bond to one of its atoms is too low, by up to about half where that atom is much the lighter. The layer is held still too, so the stretch of a heavy atom's bond to one of its light atoms can be several times too low. The layer's copies are spectators, and whatever the equation names is added to them. Every structure has that same count, which stay whole on the slab but are arranged anew, and its energy is taken against the layer alone, as its own search arranged it, which needn't be the lowest way. What is added can squeeze the spectators into the rest of a small cell, which can cost more than on a wide face at this coverage. Only a metal atom that is added, bare or in a complex, may bond to spectators, and not if one of its ligands is their like. Any other bond to one counts as another species, and so as another step. Whether such a layer would form, or last at a process's temperature, isn't tested here. Each reactant and product is at its lowest found, in a cell of its own with the whole layer. But Ir(C2H4)2(acac)* was sought by landing the free molecule, so a lower form may lie behind a barrier. A path may pass through such a form, and the values still count from the given one.", "the_layer_alone_in_rev-vdW-DF2": {"copies_by_their_bonds": {"C to 1 Ir": 10, "C to 2 Ir; H to 1 Ir": 2}}, "search": "The learned potential PET-MAD began 32 scans, tried tops in 128 further arrangements of the spectators, and refined the lowest. Another search began from a low pose of Ir(C2H4)2(acac)* that DFT had relaxed. DFT tried only the lowest few paths, and a lower one may exist. Moves between sites, of the spectators too, are taken to be faster than the step.", "known_errors": ["Against 15 barriers of small molecules on Ru, Rh, Ir and NiAl, derived from measurements (three are those of functionals that match molecular beams, one of them RPBE), the mean absolute error was 0.41 eV (46% of the mean size) in rev-vdW-DF2, 0.50 (55%) in r²SCAN+rVV10, 0.35 (39%) in optB88-vdW and 0.16 (18%) in RPBE. On average rev-vdW-DF2 put the 7 from the gas 0.56 eV (77%) too low, the 5 splittings on the surface 0.29 eV (31%) too low and the 3 recombinations 0.28 eV (22%) too high. In rev-vdW-DF2, 29 differences between them of over 0.2 eV (0.87 on average) were 58% off, and 86% had the right sign. So rev-vdW-DF2 missed our pass mark (0.2 eV and 25%, with differences under 50% off and 85% right in sign). RPBE met it. Trends between faces are barely tested. No measured case had a halogen, a precursor or a large ligand, or was on Mo or a silicide.", "In all 26 whole reactions that were checked against tabulated enthalpies (of metal halides, carbonyls and RuO₄), all four methods put the way from the gaseous precursor to the film too far uphill, by a mean 1.6 to 1.9 eV a molecule (47% to 57% of the mean size). Their spread doesn't show this error, and how it's shared among the steps is unknown.", "That check is of clean faces. Among spectators only two values were checked, water's binding among O on Ru and CO's barrier to burning among O on Rh (with 0.44 of a layer, against the measured 0.5), and the mean absolute error was 0.18 eV (20% of the mean size) in rev-vdW-DF2, 0.33 (37%) in r²SCAN+rVV10, 0.18 (21%) in optB88-vdW and 0.27 (30%) in RPBE. These are too few for a pass.", "A lower arrangement may exist. A fragment that is no step's reactant has seldom had such a start.", "Of 161 random states and tops on covered faces, a search twice as long from another seed found one lower by over 0.1 eV for 29 (18%), by 1.12 eV at most, and only a higher one for 25. It found one for 1 of the 2 that had none.", "In 14 random cases with no spin in the narrower cells, VASP's r²SCAN+rVV10 gave the saddles' heights over their two ends within 0.008 eV of this program's on average (1.0% of their mean size), and 0.04 eV at worst."], "outcome": "The top is a saddle that was converged on DFT's forces, with a negative curvature along its mode. DFT relaxations from its two sides gave the structures before and after it. Those could stop at 0.05 eV/Å, so either may be a shelf and no true minimum.", "top_above_the_reactants_eV": {"covered": {"rev-vdW-DF2": 1.09, "r²SCAN+rVV10": 0.85, "optB88-vdW": 1.12, "RPBE": 3.18, "range": "2.33 eV, 149% of their mean size (0.27 eV without RPBE)"}, "clean": {"rev-vdW-DF2": 0.22, "r²SCAN+rVV10": 0.33, "optB88-vdW": 0.14, "RPBE": -0.04}}, "top_above_the_free_molecule_eV": {"covered": {"rev-vdW-DF2": 0.34, "r²SCAN+rVV10": -0.04, "optB88-vdW": 0.1, "RPBE": 3.58, "range": "3.62 eV, 357% of their mean size (0.38 eV without RPBE)", "signs": "differ"}, "clean": {"rev-vdW-DF2": -2.98, "r²SCAN+rVV10": -3.59, "optB88-vdW": -2.95, "RPBE": -0.5}}, "rise_of_the_top_from_the_clean_face_eV": {"rev-vdW-DF2": 3.32, "r²SCAN+rVV10": 3.55, "optB88-vdW": 3.06, "RPBE": 4.08, "range": "1.02 eV, 29% of their mean size (0.49 eV without RPBE)", "signs": "agree"}, "rates": {"about": "By transition-state theory, at kT/h over the highest in free energy of the top and the two sides, with no tunnelling, diffusion or count of equivalent paths. Where two fragments meet, a constant is per site, and is to be multiplied by both coverages. The adsorbate's atoms vibrate harmonically on a rigid slab, with imaginary modes and those under 50 cm⁻¹ raised to that, which understates the entropy of what is loosely bound. They leave out the layer's own vibrations and the entropy of its arrangements. The products apart have no energy here, so no rise to them is counted.", "°C": [200, 300, 400], "forward": {"rev-vdW-DF2_zero_point_change_to_the_top_eV": -0.05, "rev-vdW-DF2_prefactor_over_the_top_at_300_°C_per_s": "2.2e+12", "log10_rate_constant_per_s": {"rev-vdW-DF2": [1.2, 3.2, 4.6], "r²SCAN+rVV10": [3.8, 5.3, 6.4], "optB88-vdW": [0.9, 3.0, 4.4], "RPBE": [-21.0, -15.1, -11.0], "range": [24.8, 20.4, 17.4], "range_without_RPBE": [2.9, 2.3, 2.0]}}, "from_the_gas": {"about": "Of an ideal gas that is trapped at every collision, and then either leaves or takes this step, on 15 sites a nm². It assumes a free way to where the path begins, which may be a ready hole in the layer, so the real chance may be orders of magnitude lower.", "collisions_per_site_and_s_at_10_Pa": [4300.0, 3900.0, 3600.0], "log10_chance_per_collision_if_the_way_in_is_free": {"rev-vdW-DF2": [-9.9, -9.1, -8.5], "r²SCAN+rVV10": [-5.9, -5.8, -5.7], "optB88-vdW": [-7.4, -7.0, -6.7], "RPBE": [-44.4, -37.6, -32.8], "range": [38.5, 31.8, 27.1], "range_without_RPBE": [4.0, 3.3, 2.8]}}}, "in_rev-vdW-DF2": {"apart": {"Ir(C2H4)2(acac)*": "it lies clear of the slab"}, "along_the_path": {"before": {"eV_against_the_top_on_the_structures_mesh": -0.38, "parting_Ir1–C2_Å": 2.17, "bonded": "Ir to 2 Ir; O to 1 Ir"}, "top": {"eV_against_the_top_on_the_structures_mesh": 0.0, "parting_Ir1–C2_Å": 2.68, "bonded": "Ir to 3 Ir; O to 1 Ir"}, "after": {"eV_against_the_top_on_the_structures_mesh": -0.47, "parting_Ir1–C2_Å": 4.32, "bonded": "Ir to 3 Ir; O to 1 Ir"}}, "at_the_top": {"bonds_to_the_slab_Å": {"Ir1–Ir(s)": [2.63, 2.87, 2.97], "O19–Ir(s)": [2.14]}, "own_bonds_Å": {"C2–C5": 1.35, "Ir1–C8": 2.13, "Ir1–C11": 2.13, "C8–C11": 1.41, "C14–C18": 1.49, "Ir1–O19": 2.12, "C18–O19": 1.32, "C18–C20": 1.38, "C20–C22": 1.42, "C22–C23": 1.5, "Ir1–O27": 2.18, "C22–O27": 1.26}, "bader_charge_e": 0.04, "bader_charges_e": {"Ir1": 0.56, "C2": -0.06, "C5": -0.05, "C8": -0.11, "C11": -0.1, "C14": 0.01, "C18": 0.62, "O19": -1.09, "C20": -0.04, "C22": 0.81, "C23": 0.01, "O27": -1.09}, "work_function_eV": {"the_layer_alone": 4.72, "with_it": 4.02}, "wavenumbers_cm-1": "114i 40 59 69 73 79 98 104 110 115 143 155 171 177 189 200 204 221 225 240 258 298 351 409 432 444 512 515 557 633 656 748 781 806 810 911 917 927 934 937 977 994 999 1000 1004 1011 1012 1169 1185 1203 1229 1235 1322 1340 1346 1352 1406 1407 1408 1425 1431 1432 1473 1490 1558 1583 2927 2937 2984 2987 2993 3008 3042 3050 3051 3068 3070 3095 3096 3135 3186", "to_the_nearest_spectators_Å": ["H3–H(l) 1.94", "H10–H(l) 2.05", "H4–H(l) 2.22"], "structure_Å": "Ir1 0.00 0.00 2.01; C2 2.13 -0.58 3.54; H3 2.17 -1.62 3.21; H4 2.85 0.10 3.08; C5 1.36 -0.21 4.58; H6 1.39 0.81 4.98; H7 0.70 -0.91 5.08; C8 -1.68 -1.31 2.14; H9 -2.17 -1.51 1.19; H10 -2.31 -0.88 2.92; C11 -0.51 -2.01 2.50; H12 -0.28 -2.18 3.55; H13 -0.09 -2.74 1.80; C14 2.32 3.62 2.99; H15 3.20 3.05 3.32; H16 2.18 4.49 3.65; H17 2.52 3.96 1.96; C18 1.12 2.72 3.01; O19 1.15 1.78 2.08; C20 0.12 2.88 3.94; H21 0.22 3.74 4.61; C22 -1.03 2.06 4.11; C23 -2.15 2.56 4.99; H24 -2.69 1.72 5.44; H25 -1.80 3.25 5.76; H26 -2.87 3.11 4.35; O27 -1.21 0.94 3.56; Ir(s) -0.92 0.10 -0.71; Ir(s) 0.98 1.90 -0.05; Ir(s) 1.46 -0.82 -0.02; H(l) 3.31 -2.82 2.21; H(l) -4.10 -0.47 2.02; H(l) 3.89 0.92 1.30"}}, "notes": ["Ir(C2H4)2(acac)* is bound differently on the clean face (Ir to 2 Ir; C to 1 Ir (×3); H to 1 Ir; O to 1 Ir (×2)), so the two faces' values are of unlike states.", "On the clean face, the reactants are still whole on both sides of the saddle, so it only changes how they're bound.", "The two faces' tops are bound in unlike ways, so their difference includes a change of path.", "Where a top lies below the reactants or the products, the barrier is only the rise to the higher of those.", "In RPBE the reactant lies above the free molecule at this structure, so barriers and rates from that state mean little there."], "doubts": ["Some of these results are doubtful; see the notes after them."], "notes_on_the_results": {"doubts": ["On PET-MAD 16 of 112 starts of Ir(C2H4)2(acac)* on the clean face broke up, so it may split as it lands. Its state is only the lowest that stayed whole."]}, "run_times": ["a search for a fragment's layers with the learned potential PET-MAD (240 atoms): 7,688 s on 16 vCPUs (Intel Xeon).", "anneals by molecular dynamics, and relaxations with a learned potential, and not DFT (168 atoms): 104 s on one shared H100.", "relaxations with a learned potential, and not DFT (168 atoms): 2 s on one shared H100.", "rev-vdW-DF2 relaxation of a slab in our DFT code, 4 runs (168 atoms): 283 to 827 s each on 16 vCPUs (AMD EPYC, Intel Xeon).", "rev-vdW-DF2 single point on a slab in our DFT code, with a search for lower electronic states, 4 runs (168 to 195 atoms): 118 to 934 s each on 16 vCPUs (AMD EPYC, Intel Xeon).", "a search for a fragment's poses with the learned potential PET-MAD (147 atoms): 2,318 s on 16 vCPUs (AMD EPYC).", "a search for a step's saddles with the learned potential PET-MAD, 4 runs (147 to 195 atoms): 3,464 to 13,352 s each on 16 vCPUs (AMD EPYC, Intel Xeon).", "a search for a fragment's poses among spectators with the learned potential PET-MAD (195 atoms): 2,660 s on 16 vCPUs (AMD EPYC).", "rev-vdW-DF2 search for a saddle and its ends in our DFT code, with the learned potential PET-MAD choosing the steps, 3 runs (195 atoms): 4,847 to 11,643 s each on 16 vCPUs (Intel Xeon).", "r²SCAN+rVV10 single point on a slab in our DFT code, with a search for lower electronic states, 2 runs (168 to 195 atoms): 385 to 716 s each on 16 vCPUs (AMD EPYC, Intel Xeon).", "optB88-vdW single point on a slab in our DFT code, with a search for lower electronic states, 2 runs (168 to 195 atoms): 99 to 131 s each on 16 vCPUs (AMD EPYC).", "RPBE single point on a slab in our DFT code, with a search for lower electronic states, 2 runs (168 to 195 atoms): 97 to 142 s each on 16 vCPUs (Intel Xeon).", "rev-vdW-DF2 force constants of an adsorbate by finite differences in our DFT code, 5 runs (195 atoms): 1,774 to 3,280 s each on 16 vCPUs (AMD EPYC, Intel Xeon)."]}